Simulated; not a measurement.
{"material": "amorphous Si₈₃La₁₀Al₇ oxynitride with 62% N", "nominal_atomic_percent": {"Al": 2.84, "La": 4.06, "N": 36.82, "O": 22.56, "Si": 33.71}, "how_its_cells_were_made": "The learned potential PET-MAD-S 1.6 cooled 6 melts of about 100 atoms (starting temperature 3700 to 4100 K) at 80 to 90 K/ps, with its pressure corrected to DFT's, to 45% of their starting temperature, and then to 300 K in a few ps. VASP, in r²SCAN+rVV10 without spin, then relaxed each glass's atoms and volume at 0 K. Springs kept the hot anions from pairing. So fast a quench leaves more disorder than a real glass has, and the composition may really crystallise or unmix.", "cell": "Number 5 of 6. One cell's values scatter about the glass's.", "atoms_in_the_cell": {"Al": 2, "La": 4, "N": 36, "O": 21, "Si": 33}, "structure": {"method": "A learned potential's quench, last relaxed in r²SCAN+rVV10 by our DFT code.", "cubic_cell_side_angstrom": 10.426, "positions_angstrom": {"Al": [[6.95, 7.13, 4.37], [9.92, 2.45, 0.18]], "La": [[4.79, 3.13, 1.82], [9.93, 7.7, 8.88], [9.95, 2.91, 7.43], [6.43, 5.47, 8.98]], "N": [[3.37, 4.01, 10.37], [6.39, 9.56, 6.44], [3.25, 2.89, 3.76], [7.68, 7.03, 7.4], [1.49, 4.77, 2.77], [2.29, 8.19, 8.67], [0.31, 10.12, 8.2], [0.64, 2.01, 3.2], [6.42, 7.76, 0.46], [9.08, 8.94, 0.37], [2.6, 0.22, 6.78], [9.99, 5.5, 6.72], [4.17, 9.33, 0.38], [7.95, 5.8, 2.31], [3.86, 5.64, 4.28], [4.1, 6.6, 9.39], [0.84, 8.97, 5.58], [6.66, 9.81, 1.79], [9.64, 4.19, 4.17], [5.39, 5.33, 1.04], [10.02, 9.66, 3.15], [4.79, 8.89, 8.08], [0.71, 3.0, 9.44], [5.78, 7.38, 2.99], [6.85, 0.02, 9.38], [6.82, 2.02, 1.01], [5.18, 4.27, 6.76], [5.5, 7.02, 5.59], [2.81, 0.53, 9.24], [1.53, 7.73, 3.12], [9.91, 0.97, 5.61], [3.73, 8.62, 5.25], [2.39, 10.42, 3.77], [1.53, 9.65, 1.12], [5.02, 1.31, 7.5], [9.62, 3.8, 1.44]], "O": [[2.79, 2.92, 7.87], [8.24, 1.33, 3.52], [8.55, 5.74, 10.05], [6.34, 2.87, 8.85], [10.13, 6.74, 4.37], [1.75, 5.35, 8.69], [2.8, 6.49, 1.21], [9.78, 0.97, 1.1], [8.96, 9.19, 7.09], [8.66, 2.15, 9.38], [7.84, 4.29, 7.4], [1.58, 4.62, 5.33], [6.96, 2.22, 6.01], [3.88, 8.55, 2.67], [6.95, 3.6, 3.68], [3.33, 6.29, 6.81], [0.09, 6.4, 1.15], [7.68, 5.62, 5.01], [5.9, 1.34, 3.51], [8.07, 8.3, 4.87], [3.07, 1.3, 1.59]], "Si": [[0.16, 3.63, 2.82], [6.46, 6.46, 1.65], [3.84, 5.57, 0.33], [3.94, 8.34, 9.42], [3.35, 1.39, 7.81], [2.76, 6.53, 8.28], [10.16, 9.86, 1.35], [4.32, 7.38, 4.1], [5.86, 10.26, 7.96], [7.7, 8.48, 6.44], [2.42, 9.73, 5.36], [2.32, 1.6, 3.17], [6.97, 0.94, 2.26], [9.93, 0.83, 3.93], [7.0, 2.14, 4.43], [4.99, 8.5, 6.4], [7.16, 1.73, 9.79], [0.21, 8.28, 4.12], [10.26, 10.05, 6.58], [2.29, 9.14, 2.6], [8.13, 4.74, 3.67], [2.86, 0.11, 0.43], [5.87, 2.82, 7.21], [4.53, 5.55, 5.94], [7.42, 9.23, 0.29], [0.12, 5.36, 5.17], [1.92, 9.86, 8.22], [5.3, 8.71, 1.64], [8.33, 5.64, 6.67], [9.19, 5.4, 1.06], [2.62, 4.43, 4.05], [1.44, 6.33, 2.09], [2.16, 3.75, 9.22]]}}, "density": {"method": "The volume that VASP's r²SCAN+rVV10 gave after the learned potential's quench.", "known_error": "It was 4% from the measured density (root mean square) in 45 oxide glasses and dense films.", "g_per_cm3": 3.48}, "thermal_conductivity": {"method": "Calculated by the harmonic theory of Allen and Feldman, in r²SCAN+rVV10 without spin, by our plane-wave PAW DFT code. That relaxed the cell's atoms again at its volume, to 0.003 eV/Å, and found its force constants by perturbation theory, at 500 eV and Γ. They were interpolated to 4×4×4 wavevectors, with the long-ranged forces of the Born charges. A mode's diffusivity sums its couplings to the others by the heat flux, and we gave that sum's delta function a Gaussian's standard deviation of 1.7 meV, which is four spacings of the lower half of the modes. The modes have Bose–Einstein statistics, and the structure is frozen at every temperature. Anharmonicity, the long free paths of sound waves, any electrons' heat and a film's interfaces are left out.", "known_error": "It usually reads low, and it failed its check on films. For about 55 bulk oxide glasses at room temperature, it gave a median 0.8 of the measured value, and 0.65 to 1.1 for eight in ten. About a quarter of those were measured as diffusivities, which we multiplied by our own heat capacities. For 19 oxide and nitride films the median was 0.8 too, but that range was 0.5 to 1.6, and it predicted the changes between one laboratory's films no better than assuming none. In–Zn and In–Ga–Zn oxides read 0.45 to 0.75, and no oxide of Hf or Zr could be checked. Other temperatures are nearly unchecked, and the cold values can be much lower still, as Si₃N₄'s was at 100 K.", "at_300_k_w_per_m_k": 1.08, "along_x_y_and_z_at_300_k_w_per_m_k": [1.09, 1.13, 1.02], "by_temperature_w_per_m_k": {"100 K": 0.398, "150 K": 0.639, "200 K": 0.828, "250 K": 0.97, "300 K": 1.08, "400 K": 1.23, "500 K": 1.32, "600 K": 1.37}}, "dielectric_response": {"method": "Perturbation theory in r²SCAN+rVV10 by our DFT code, on a shifted 2×2×2 mesh, with the ions' part from the harmonic modes at Γ. One soft mode can dominate that part in a cell.", "known_error": "These weren't themselves checked against measurements. In 356 oxide cells both constants were a median 2% above those of a method in VASP, whose static constant erred by about 25% against measured oxides. That one was 1.6 to 1.8 times too high for five of nine films with much La or Zr, and only 0.4 to 0.6 of the four highest measured constants, those of Nb₂O₅, SrTa₂O₆, LaLuO₃ and a bismuth borate.", "electronic_dielectric_constant": 3.76, "static_dielectric_constant": 9.32, "mean_born_charges_e": {"Al": 2.8, "La": 4.01, "N": -2.4, "O": -2.04, "Si": 3.26}}, "run_times": ["r²SCAN+rVV10 relaxation, perturbation theory with a field and Allen–Feldman sums in our DFT code (96 atoms): 351 s on 16 vCPUs (AMD EPYC)."]}